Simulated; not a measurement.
{"material": "amorphous SiO₂/largely crystalline HfO₂ with an oxide layer of 50% Mg and 50% Sr", "family": "dipole layers between amorphous silica and largely crystalline hafnia", "design": {"dopant": "Mg", "codopant": "Sr", "share": 50}, "added_cations_1e14_per_cm2": {"Mg": 3.63, "Sr": 3.63}, "method": "Learned potentials made this structure. NEP89 quenched the two films, and PET-MAD relaxed them, and then, with every mass set to 25 u, melted the middle of the stack at 5000 K, held it at 3200 K for 4.5 ps, cooled it to 1400 K in 9 ps and then to 100 K, and relaxed it. r²SCAN at 500 eV (PAW, Γ point, dipole correction) then relaxed it for up to 12 steps, towards 0.12 eV/Å. Atoms tagged 0 stayed where the potentials put them, and those tagged 2 moved as one body. The undoped stacks' and crystalline oxides' values were calculated beforehand in the DFT code, with the same PAW files. A threshold shift is the vacuum step of a blank, which is the same stack with a layer of HfO₂, less this stack's.", "check_against_measurements": "This method missed its check: for six elements, differences between mean shifts were 0.32 V off, where 0.25 was allowed and predicting no change gives 0.44. That supports a large change's direction, and not its size. The other quantities are unchecked. Measured with Sr alone, in other stacks: the most negative of five caps of unknown dose (Kirsch et al., Applied Physics Letters, 2008), whose shifts were 0.25 to 0.6 V in size (Sivasubramani et al., VLSI Symposium 2007).", "limits": "There is no silicon channel, gate metal or fixed charge, and the layer was put at the interface by hand. The potentials have no explicit long-range electrostatics. PET-MAD's energies favour large dipoles more than r²SCAN's do, so it probably exaggerates differences between layers. The slab's free faces can set its gap. The melt's height is fixed by an assumed volume for each oxide, which the added thickness mostly repeats.", "note": "This is one small glass. Its step scatters from glass to glass by 0.6 to 1.2 V, depending on the layer, so only the mean of many is a prediction. A state's shares are as the DFT code divides it among the atoms, and another division would give other shares.", "zero_of_the_shifts": "The blank only adds HfO₂ to HfO₂, which should shift nothing, yet its vacuum step lies 0.26 ± 0.05 V from that of the stack with no layer, for an unknown cause. So the zero of these shifts is unsure by about that much, and those from the blank were mostly more negative than the measured ones.", "threshold_shift_of_all_cells_V": {"mean": -0.717, "standard_error": 0.08, "cells": 128, "mean_from_the_stack_with_no_layer": -0.452}, "r2SCAN": {"vacuum_step_hafnia_less_silica_eV": -2.095, "slab_gap_eV": 3.768, "highest_filled_state_shares": {"O": 0.95, "Si": 0.01, "Hf": 0.03, "Mg": 0.0, "Sr": 0.01}, "lowest_empty_state_shares": {"O": 0.4, "Si": 0.0, "Hf": 0.6, "Mg": 0.0, "Sr": 0.0}, "threshold_shift_V": 0.237, "largest_force_left_eV_per_angstrom": 0.111, "dopants": {"Mg": {"effective_coordination_number": 4.19, "oxygen_bond_angstrom": 2.006, "share_of_its_oxygens_on_Si": 0.64, "share_of_its_oxygens_on_Hf": 0.43}, "Sr": {"effective_coordination_number": 5.54, "oxygen_bond_angstrom": 2.573, "share_of_its_oxygens_on_Si": 0.48, "share_of_its_oxygens_on_Hf": 0.62}}, "Si_O_Si_bridges": 42, "oxygens_on_one_Si": 12, "O_O_bonds": 0}, "structure_from_the_learned_potentials": {"cell_angstrom": [10.5, 10.5, 29.0], "elements": "O O Si O Si O O O O O Si Si O O O O O O O Si O O Si O O O O O Si O O O O Si O Si O Si O O Si O O O Si O O O Si O Si Si Si Si Si O O O O O O O O O Si Si Si Si O Si O Si Hf O O O Hf Hf O O O O O O Hf Hf O O O O O O O O O O O O O O O Hf Hf O O Hf Hf O O Hf Hf O O O Hf O O Hf Hf Hf O Hf O O O O O Hf O O Hf Hf O Hf O O O O Hf Hf O O Hf Hf O Mg O O Sr O O Mg Sr Sr Mg O Mg Sr O O", "tags": "0001001101111000001110110011010100000101011001001011111111001111100000001122122121212221211112212222221121111222212211221121211222112111121211121111111111111111", "positions_angstrom": [[3.497, 2.172, 6.522], [4.709, 10.22, 8.849], [0.591, 2.062, 8.884], [8.43, 4.486, 10.65], [2.102, 1.363, 6.532], [1.678, 7.81, 5.424], [0.765, 2.071, 10.454], [3.213, 1.342, 10.677], [9.574, 1.588, 8.54], [8.588, 0.601, 10.831], [7.071, 4.027, 9.93], [0.156, 2.826, 13.359], [5.899, 4.274, 11.012], [1.025, 2.388, 5.867], [9.637, 4.157, 6.615], [4.038, 8.484, 6.076], [7.383, 0.137, 8.491], [5.687, 0.768, 6.682], [5.173, 7.083, 10.936], [4.967, 5.487, 11.511], [10.08, 6.362, 10.88], [10.448, 8.305, 9.157], [4.55, 1.05, 9.84], [10.158, 4.235, 12.658], [1.365, 6.654, 7.805], [8.922, 6.267, 8.236], [8.012, 7.813, 10.244], [2.386, 7.772, 10.097], [2.509, 8.99, 6.182], [9.01, 9.354, 12.837], [2.26, 10.498, 5.657], [5.695, 0.952, 10.986], [4.19, 7.248, 8.453], [8.236, 1.189, 9.359], [9.948, 6.637, 5.889], [6.011, 10.142, 7.823], [7.526, 5.428, 6.195], [3.824, 6.946, 9.981], [5.747, 3.474, 6.597], [7.164, 0.592, 13.121], [4.978, 2.168, 7.136], [9.591, 1.624, 13.048], [1.623, 2.367, 12.781], [4.911, 2.234, 8.78], [9.001, 5.64, 6.744], [0.285, 3.09, 14.992], [5.216, 6.1, 6.557], [1.629, 1.094, 8.081], [1.784, 1.327, 11.495], [0.963, 3.523, 8.244], [4.792, 8.628, 13.841], [9.276, 7.174, 9.576], [5.189, 3.072, 14.636], [5.63, 0.819, 12.595], [9.214, 5.274, 11.823], [3.532, 5.453, 10.638], [5.0, 5.457, 13.09], [4.723, 10.008, 12.935], [6.573, 4.87, 8.65], [2.074, 9.091, 7.735], [8.242, 6.106, 12.825], [7.367, 2.534, 9.479], [1.383, 10.357, 11.857], [5.04, 2.162, 13.282], [8.689, 0.404, 12.444], [6.244, 4.941, 7.043], [4.938, 7.596, 7.085], [1.471, 7.997, 8.73], [6.199, 8.6, 7.357], [1.042, 6.544, 6.206], [1.518, 5.007, 5.922], [0.704, 3.779, 6.642], [9.927, 9.679, 19.178], [7.831, 2.723, 19.32], [6.372, 6.563, 21.761], [9.872, 4.04, 21.571], [6.088, 3.726, 19.481], [8.122, 5.447, 22.053], [8.118, 9.327, 23.507], [8.244, 5.596, 19.69], [6.372, 4.038, 21.569], [8.702, 8.001, 18.615], [2.871, 6.562, 21.762], [3.227, 9.535, 18.016], [4.621, 5.448, 22.053], [1.12, 0.2, 22.039], [8.125, 6.888, 23.573], [6.007, 0.095, 17.499], [9.871, 1.319, 21.753], [5.826, 7.95, 18.792], [4.701, 5.222, 20.026], [4.523, 0.196, 19.968], [2.37, 4.427, 17.409], [4.619, 9.328, 23.51], [4.622, 6.887, 23.576], [0.7, 8.031, 19.606], [6.369, 9.291, 21.557], [4.62, 4.074, 23.522], [9.872, 6.565, 21.751], [4.619, 1.632, 23.567], [9.872, 9.294, 21.555], [6.372, 8.037, 23.143], [2.653, 8.474, 19.577], [4.252, 2.921, 18.934], [2.871, 9.288, 21.556], [7.064, 6.616, 18.053], [10.037, 6.439, 19.035], [1.364, 10.472, 19.928], [0.271, 9.432, 17.346], [1.12, 5.448, 22.052], [9.872, 8.035, 23.138], [1.122, 4.074, 23.524], [1.121, 1.631, 23.57], [0.967, 5.322, 19.976], [2.871, 8.037, 23.144], [2.87, 1.314, 21.751], [7.244, 6.844, 16.138], [4.03, 0.127, 16.44], [9.871, 2.781, 23.151], [6.371, 2.78, 23.149], [9.236, 0.635, 15.756], [2.827, 4.74, 19.354], [8.12, 4.074, 23.525], [2.934, 6.744, 18.783], [2.87, 4.038, 21.568], [4.923, 9.213, 15.382], [1.518, 2.816, 19.653], [4.62, 0.198, 22.037], [1.116, 6.886, 23.573], [6.371, 1.315, 21.755], [9.878, 2.942, 19.406], [0.787, 4.704, 16.248], [8.121, 1.632, 23.571], [2.789, 1.357, 19.293], [2.177, 10.305, 15.535], [10.104, 1.207, 18.401], [8.102, 10.392, 19.879], [1.12, 9.326, 23.509], [0.526, 0.66, 16.476], [8.121, 0.201, 22.038], [0.118, 6.381, 17.163], [3.926, 4.017, 15.048], [6.244, 9.803, 19.252], [2.871, 2.78, 23.147], [4.998, 1.93, 15.88], [3.731, 3.178, 16.842], [3.46, 7.708, 13.805], [9.902, 3.936, 17.754], [0.926, 8.255, 12.292], [6.258, 7.941, 13.582], [6.615, 3.812, 14.814], [6.784, 5.834, 14.29], [1.974, 7.921, 16.283], [7.618, 9.235, 15.386], [3.373, 5.686, 14.141], [6.327, 4.722, 17.846], [7.619, 7.929, 12.11], [7.806, 2.468, 16.59], [2.569, 1.566, 17.331], [1.6, 5.884, 14.924]]}, "structure_after_r2SCAN": {"cell_angstrom": [10.5, 10.5, 29.0], "elements": "O O Si O Si O O O O O Si Si O O O O O O O Si O O Si O O O O O Si O O O O Si O Si O Si O O Si O O O Si O O O Si O Si Si Si Si Si O O O O O O O O O Si Si Si Si O Si O Si Hf O O O Hf Hf O O O O O O Hf Hf O O O O O O O O O O O O O O O Hf Hf O O Hf Hf O O Hf Hf O O O Hf O O Hf Hf Hf O Hf O O O O O Hf O O Hf Hf O Hf O O O O Hf Hf O O Hf Hf O Mg O O Sr O O Mg Sr Sr Mg O Mg Sr O O", "tags": "0001001101111000001110110011010100000101011001001011111111001111100000001122122121212221211112212222221121111222212211221121211222112111121211121111111111111111", "positions_angstrom": [[3.497, 2.172, 6.522], [4.709, 10.22, 8.849], [0.591, 2.062, 8.884], [8.455, 4.517, 10.624], [2.102, 1.363, 6.532], [1.678, 7.81, 5.424], [0.761, 2.079, 10.451], [3.22, 1.364, 10.66], [9.574, 1.588, 8.54], [8.579, 0.555, 10.802], [7.093, 4.043, 9.924], [0.171, 2.893, 13.226], [5.934, 4.337, 11.0], [1.025, 2.388, 5.867], [9.637, 4.157, 6.615], [4.038, 8.484, 6.076], [7.383, 0.137, 8.491], [5.687, 0.768, 6.682], [5.262, 7.162, 10.825], [5.074, 5.606, 11.459], [10.092, 6.402, 10.837], [10.448, 8.305, 9.157], [4.544, 1.037, 9.825], [10.172, 4.326, 12.615], [1.365, 6.654, 7.805], [8.922, 6.267, 8.236], [8.009, 7.854, 10.19], [2.396, 7.809, 10.092], [2.509, 8.99, 6.182], [8.977, 9.425, 12.838], [2.26, 10.498, 5.657], [5.662, 0.792, 10.982], [4.19, 7.248, 8.453], [8.236, 1.189, 9.359], [9.948, 6.637, 5.889], [6.011, 10.142, 7.823], [7.526, 5.428, 6.195], [3.841, 7.012, 9.986], [5.747, 3.474, 6.597], [7.175, 0.748, 13.097], [4.978, 2.168, 7.136], [9.61, 1.722, 12.883], [1.653, 2.416, 12.732], [4.911, 2.234, 8.78], [9.001, 5.64, 6.744], [0.28, 3.116, 14.873], [5.216, 6.1, 6.557], [1.629, 1.094, 8.081], [1.796, 1.337, 11.471], [0.963, 3.523, 8.244], [4.698, 8.728, 13.756], [9.272, 7.198, 9.545], [5.171, 3.278, 14.349], [5.643, 0.964, 12.58], [9.214, 5.349, 11.775], [3.565, 5.549, 10.726], [5.137, 5.666, 13.035], [4.663, 10.368, 13.328], [6.573, 4.87, 8.65], [2.074, 9.091, 7.735], [8.249, 6.205, 12.761], [7.358, 2.523, 9.546], [1.391, 10.376, 11.845], [5.094, 2.426, 12.966], [8.683, 0.468, 12.414], [6.244, 4.941, 7.043], [4.938, 7.596, 7.085], [1.471, 7.997, 8.73], [6.199, 8.6, 7.357], [1.042, 6.544, 6.206], [1.518, 5.007, 5.922], [0.704, 3.779, 6.642], [9.87, 9.924, 18.712], [7.772, 3.021, 18.891], [6.322, 6.89, 21.274], [9.822, 4.367, 21.084], [5.984, 3.943, 19.042], [8.072, 5.775, 21.566], [8.068, 9.654, 23.02], [8.151, 5.925, 19.286], [6.322, 4.366, 21.082], [8.637, 8.269, 18.142], [2.822, 6.89, 21.276], [3.166, 9.91, 17.662], [4.571, 5.776, 21.566], [1.07, 0.528, 21.552], [8.075, 7.215, 23.086], [6.22, 0.237, 16.942], [9.821, 1.647, 21.266], [5.706, 8.244, 18.454], [4.634, 5.506, 19.544], [4.559, 0.613, 19.473], [2.27, 4.698, 16.931], [4.569, 9.655, 23.024], [4.572, 7.214, 23.089], [0.621, 8.271, 19.142], [6.319, 9.618, 21.07], [4.57, 4.401, 23.035], [9.822, 6.893, 21.264], [4.57, 1.959, 23.081], [9.822, 9.621, 21.068], [6.322, 8.365, 22.656], [2.558, 8.712, 19.123], [4.133, 3.195, 18.449], [2.822, 9.616, 21.07], [6.918, 6.847, 17.774], [9.966, 6.652, 18.491], [1.264, 10.766, 19.467], [0.271, 9.695, 16.933], [1.07, 5.775, 21.565], [9.822, 8.363, 22.651], [1.072, 4.402, 23.037], [1.071, 1.959, 23.083], [0.946, 5.658, 19.512], [2.822, 8.364, 22.657], [2.821, 1.642, 21.264], [7.255, 6.979, 15.881], [3.868, 0.285, 15.887], [9.822, 3.109, 22.664], [6.321, 3.108, 22.662], [9.154, 0.763, 15.372], [2.756, 5.005, 18.875], [8.07, 4.401, 23.038], [2.86, 7.03, 18.244], [2.82, 4.366, 21.081], [4.509, 8.934, 15.383], [1.473, 3.086, 19.166], [4.57, 0.526, 21.55], [1.067, 7.214, 23.086], [6.321, 1.642, 21.268], [9.837, 3.211, 19.002], [0.679, 4.982, 15.833], [8.071, 1.959, 23.084], [2.737, 1.572, 18.796], [2.091, 10.495, 15.059], [10.023, 1.544, 17.886], [8.06, 10.696, 19.404], [1.07, 9.654, 23.023], [0.449, 0.925, 16.015], [8.071, 0.529, 21.551], [0.076, 6.736, 16.622], [3.868, 4.191, 14.682], [6.209, 10.097, 18.772], [2.821, 3.108, 22.66], [4.901, 2.086, 15.528], [3.584, 3.365, 16.421], [3.402, 7.853, 13.332], [9.898, 4.471, 17.534], [0.954, 8.239, 12.248], [6.201, 8.217, 13.433], [6.607, 3.934, 14.634], [6.817, 5.915, 14.205], [2.009, 8.098, 15.89], [7.728, 9.299, 15.22], [3.314, 5.832, 13.746], [6.213, 4.97, 17.459], [7.602, 8.045, 12.027], [7.605, 2.363, 16.292], [2.473, 1.775, 16.842], [1.508, 6.072, 14.432]]}, "run_times": ["melt and quench of 2 cells with the learned potential PET-MAD, 64 runs (160 atoms): 1,977 to 6,755 s each on 4 vCPUs (AMD EPYC, Intel Xeon).", "r²SCAN relaxation, 128 runs (160 atoms): 87 to 1,146 s each on 16 vCPUs (AMD EPYC, Intel Xeon).", "HSE06 single point, 4 runs (160 atoms): 406 to 487 s each on 16 vCPUs (AMD EPYC)."]}